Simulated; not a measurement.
{"formula": "Pt2MnAl", "space_group": "I4/mmm", "property": "magnetocrystalline anisotropy and orbital moments", "method": {"name": "r²SCAN with spin–orbit coupling, in the projected form, by second variation, summed by tetrahedra", "program": "dft", "known_error": "On 20 ferromagnetic metals in our tests, given their measured structures and orders, it had the measured easy direction for 16 and the anisotropy constant within a factor of two for 10, but another order can reverse its sign. r²SCAN has no unique form for spins that can tilt. On 60 random magnets with small cells, in the DFT code but with smearing, older PAW data and coarser k-meshes, the spin–orbit part in its multicollinear form, which we trust less, differed from the projected form's by a median of 21%, and had the other sign for 6. In the projected form, second variation came within 10% of self-consistent runs for 56 of the 58 of those that had both."}, "notes": ["These values belong to the calculated collinear order, which may well not be the real one, and another order would have others.", "In the calculated order, spins are opposed in half of the Mn–Mn pairs at 4.29 Å and in all at 4.54 Å. The real crystal's pattern can be another.", "With so heavy an element, second variation can be a third off a self-consistent result.", "The remaining notes are on the crystal's structure and ground state.", "r²SCAN can give a metal moments that are too large, or that the real one lacks, and can choose the wrong order."], "caution": "The crystal's structure or ground state is in some doubt; see the notes after the results.", "values": {"anisotropy_constant_MJ_per_m3": 7.72, "anisotropy_energy_meV_per_magnetic_atom": 2.8, "easy_axis": "c", "direction_is_clear_of_the_k_point_error": true, "orbital_moments_μB": {"spins along c": {"Mn": 0.015}, "spins along a": {"Mn": 0.029}}}, "structure": {"cell": {"a": 4.541, "c": 5.687}, "sites": [["Pt", "4d", 0, 0.5, 0.25], ["Mn", "2a", 0, 0, 0], ["Al", "2b", 0, 0, 0.5]], "relaxed_in": "r²SCAN", "starting_structure": "a calculated one from the Materials Project"}, "ground_state": {"method": "r²SCAN", "program": "dft", "energy_above_hull_meV_per_atom": 54, "magnetic_order": "antiferromagnetic", "kind_of_order_is_decided_in_this_method": false}, "notes_on_the_results": {"notes": ["Spin–orbit coupling is added to the collinear state by second variation. In r²SCAN the spin moments within atomic spheres are Mn ±4.02 μB.", "The easy axis is c. Spins at right angles to it, along a, cost 2.82 meV per magnetic atom more, so K = 7.72 MJ/m³, to within about 0.12 from the k-points and how they are summed.", "In meV per magnetic atom, the energy along a less that along c is made of +2.78 from spin–orbit coupling in second variation with smearing, +0.03 from removing the smearing and +0.01 from the dipolar fields between the atoms (without a sample's shape). Half the change in each element's spin–orbit energy is Pt +2.61, Mn −0.06, Al +0.00. That splits what two elements cause together equally between them, and would add up to the first part if second order were exact.", "Orbital moments are means over a site's atoms, projected on orthogonalised (Löwdin) atomic orbitals, in second variation, and positive where parallel to the atom's spin.", "The dipolar part is summed over the spin density of the run without spin–orbit coupling. It leaves out each atom's field on itself, taking an atom to be all the points that lie nearest to it.", "In its projected form, r²SCAN sees the spin density only along the direction that is being tested, so a tilt of the spins away from that direction has no exchange field.", "The finest k-mesh has 1,728 points. The directions' energies are summed on it by tetrahedra, which have no smearing but converge more slowly with the k-mesh. The density, the spin and orbital moments and the elements' shares have a Gaussian smearing of 0.1 eV. The PAW data and the cutoff, of 627 eV, are the defaults of the DFT code.", "The anisotropy is for 0 K, and includes the dipolar energy. We haven't tested the orbital moments against measurements. The anisotropy belongs to the distorted crystal, and can be quite different in space group Fm-3m, with which the relaxation began.", "The remaining notes are on the crystal's structure and ground state.", "The crystal's relaxation began in space group Fm-3m with 4 atoms in the primitive cell, and didn't keep that symmetry.", "The magnetic order is undecided, since the lowest states are too close to rank with confidence."]}, "run_times": {"this_property": ["r²SCAN single point (16 atoms, 6×6×6 k-mesh, spin-polarised): 2.4 min on 4 vCPUs (Intel Xeon).", "NumPy and SciPy, dipolar sum over the spin density: 25 s on 4 vCPUs (Intel Xeon).", "r²SCAN single point with force-theorem magnetic anisotropy, continued from the converged state (16 atoms, 6×6×6 k-mesh, 12×12×12 k-mesh for the non-self-consistent bands, spin-polarised): 16 min on 4 vCPUs (Intel Xeon).", "Together these used 75 vCPU-minutes."]}}